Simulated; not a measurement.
{"formula": "CsCmMo2O8", "space_group": "Pccm", "property": "refractive index and optical absorption", "method": {"name": "r²SCAN by independent particles, moved to HSE06's gap, without excitons, local fields, phonons or spin–orbit coupling", "program": "dft", "known_error": "We have no test on magnets, and in our tests on 54 other crystals with direct gaps over 1.2 eV, it missed the refractive index measured below the gap by 3% on average."}, "notes": ["In a magnet one shift for all transitions is crude, and those within an ion's own shell, which colour many such crystals, are missing. If p, d or f levels of Cm form a band edge, spin–orbit coupling mixes them, which can brighten a weak or forbidden transition, though not one that parity forbids. r²SCAN misplaces the f levels of Cm, so the transitions from or to them are unreliable.", "Spin–orbit coupling, which is left out, narrows the band gap by an estimated 0.64 eV, and may move the onsets by as much.", "The onsets share the error of HSE06's gap. We have no test on such magnets, and in our tests on four magnetic dioxides of actinides HSE06 missed the measured gap by 0.3 eV on average.", "Coordinates of k are in the reciprocal axes of the conventional cell.", "The remaining notes are on the crystal's structure and ground state.", "Nearly all the compounds of Cm from which the hull is built are copies of like elements' compounds, so a missing competing phase is likelier than usual.", "In a wide-gap oxide of Ti, V, Nb, Ta, Mo or W, the gap in r²SCAN is typically 0 to 15% below the measured edge of absorption, by our tests.", "With spin–orbit coupling a gap in r²SCAN is usually too narrow, so it needn't be nearer the real one than the gap without.", "r²SCAN can choose the wrong magnetic order, or give one to a crystal that really has none."], "values": {"refractive_index_at_long_wavelengths": 1.97, "electronic_permittivity": 3.87, "refractive_index_at_589_nm": 2.01, "refractive_index_at_589_nm_by_polarisation": {"along a": 2.03, "along b": 2.01, "along c": 1.99}, "birefringence_at_long_wavelengths": 0.038, "birefringence_at_589_nm": 0.042, "abbe_number": 31, "onset_of_direct_absorption_at_1_per_μm_eV": 4.95, "onset_above_band_gap_eV": 0.01, "onset_of_direct_absorption_at_10_per_μm_eV": 5.07, "direct_absorption_at_589_nm_per_μm": 0, "efficiency_of_an_ideal_solar_cell_0.5_μm_thick_by_direct_absorption_percent": 0.0}, "structure": {"cell": {"a": 5.105, "b": 9.632, "c": 8.208}, "sites": [["Cs", "2e", 0, 0, 0.25], ["Cm", "2g", 0, 0.5, 0.25], ["Mo", "4q", 0.4797, 0.3018, 0], ["O", "4q", 0.2558, 0.5688, 0], ["O", "4q", 0.3796, 0.8605, 0], ["O", "8r", 0.2664, 0.3102, 0.1711]], "relaxed_in": "r²SCAN", "starting_structure": "a guess, made by putting other elements into another crystal's structure, with its cell estimated from like compounds, by learned potentials and a fit to DFT's volumes"}, "ground_state": {"method": "r²SCAN", "program": "dft", "energy_above_hull_meV_per_atom": 0, "magnetic_order": "antiferromagnetic"}, "notes_on_the_results": {"notes": ["Every transition is moved up by 1.35 eV, which makes the least direct gap 4.95 eV, as in HSE06. That is also its band gap, to within 0.02 eV.", "The transition across r²SCAN's least direct gap, at a point near k = (0.5, 0, 0.42), is weak: its Kane energy 2|p|²/m is 0.26 eV, as a mean over polarisations (0.78 along a, 0.01 along b and 0.00 along c). That is summed over the 2 transitions within about 0.03 eV of the lowest. The first transition at that point whose mean Kane energy is 1 eV or more lies 1.25 eV higher.", "The polarisations' onsets lie close together: their spread, from where one reaches 1 per μm to where all do, is 0.07 eV.", "Up to 12 eV, the mean ε₂, smoothed by 0.1 eV, has peaks of 1.9 at 5.4 eV, 5.9 at 6.4 eV, 3.5 at 8.2 eV and 5.4 at 9.6 eV."]}, "run_times": {"this_property": ["HSE06 single point with band energies (24 atoms, 18 k-points, bands at 9 k-points, spin-polarised): 8.6 min on 16 vCPUs (Intel Xeon).", "r²SCAN single point with independent-particle optics, 2 runs (24 atoms, 108 k-points, spin-polarised): 3.6 min (1 k-point for the optics, 89 empty bands) and 18 min (126 empty bands, k·p interpolation between the k-points) on 16 vCPUs (Intel Xeon).", "Together these used 8.1 vCPU-hours."]}}